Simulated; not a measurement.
{"formula": "LaRhO3", "space_group": "Pnma", "property": "point defect", "of": {"defect": "Zr on La's site"}, "method": {"name": "HSE06 supercell at one k-point, with the atoms held where r²SCAN left them after a search in PBEsol, and corrected for its size", "program": "VASP 6.6.1, with our DFT code for the band gap and the permittivities, and pydefect 0.10.1 for the correction", "known_error": "Twenty donors' levels were 0.13 eV from measured ones on average, but the eight deeper than 0.1 eV were 0.3 off and the worst 1.2."}, "notes": ["Charges from +1 to −1 were calculated, in a supercell of 80 atoms whose images lie 11.0 Å apart. There, at one mean-value k-point, away from Γ, VASP relaxed ten defect structures with PBEsol, and then, with r²SCAN, the best at each charge that the defect held. A relaxation stops, often at its first step in the second functional, once it is predicted to gain under 4 meV more in the first or 8 meV in the second, and that gain is counted. One that runs out of steps may have up to 50 meV left. The size correction (after Kumagai and Oba) uses a static permittivity of 21 to 22 by axis.", "Only the nearest neighbours are listed, so longer bonds may be left out."], "caution": "Some of these results are doubtful; see the notes after them.", "structure": {"cell": {"a": 5.751, "b": 7.904, "c": 5.516}, "sites": [["La", "4c", 0.0616, 0.25, 0.4843], ["Rh", "4a", 0, 0, 0], ["O", "4c", 0.4759, 0.25, 0.5966], ["O", "8d", 0.2004, 0.5493, 0.6951]], "relaxed_in": "r²SCAN", "starting_structure": "a measured one from the Crystallography Open Database"}, "values": {"host_band_gap_eV": 2.13, "stable_charges": [1, 0], "further_charges_may_be_stable": true, "transition_levels": [{"charges": "+1/0", "above_valence_band_eV": null, "below_conduction_band_eV": null}]}, "ground_state": {"method": "r²SCAN", "program": "our DFT code", "energy_above_hull_meV_per_atom": 0, "magnetic_order": "none"}, "notes_on_the_results": {"notes": ["VASP then ran HSE06 on two of the defect's structures and on the perfect cell, with the atoms held. Those are the states that were stable in r²SCAN or might become so, with any other spin that lay lowest in PBEsol but that neither of the two could hold, and the hybrid hasn't tested any other charge. The valence-band top is the perfect cell's highest level, moved by r²SCAN's step from its k-point to the true top, and the gap of 2.1 eV is HSE06's by our DFT code.", "A carrier is widely spread in the hybrid. In so small a cell its exchange with itself and the size correction then make its level too deep, so that isn't settled.", "As the Fermi level rises through the gap, the defect's charge goes from +1 to 0. (+1/0) isn't settled, and came out 1.98 eV above the valence-band top and 0.16 eV below the conduction-band bottom. No negative state was found to be stable in the gap (but no starting structure put a second electron into the first one's distortion).", "Counting from the valence-band top, the study from r²SCAN's energies, in the same gap, has (+1/0) at 2.01 eV. That study's energy at a charge of 0 isn't plain r²SCAN's, whose self-interaction tends to spread a carrier. The trapped electron's energy is taken from its orbital, as calculated in the same structure without that carrier. Not all of that study's levels are settled.", "At a charge of +1, it has 8 O at 2.15 to 2.67 Å, where La had 8 O at 2.36 to 2.75 Å. At a charge of 0, with one unpaired electron and 56% of the atoms' spin on one Rh, it has 8 O at 2.15 to 2.66 Å, where La had 8 O at 2.36 to 2.75 Å.", "At a charge of 0 a carrier has a wide orbital, which in so small a cell gains up to 0.13 eV too much by exchange with itself, so it may be bound that much less.", "Where Zr has a partly filled d or f shell, its levels are less sure, since its structures and spins come from semilocal functionals, and a hybrid too can misplace such a shell. At a charge of −1 the extra electrons spread widely from each of the search's usual starting structures that settled in PBEsol, whose conduction band lies too low. A DX centre isn't ruled out.", "The remaining notes are on the crystal's structure and ground state.", "Learned potentials relaxed some other structures of this formula and put them higher, and DFT didn't calculate them, so one may still be lower.", "In our tests on compounds of Rh, Ir, Pd, Pt or Au with oxygen or a halogen, so narrow a gap in r²SCAN was typically 45 to 65% narrower than HSE06's, which may itself be too wide."]}, "run_times": {"this_property": ["Our DFT code, r²SCAN single point (20 atoms, 36 k-points): 9 s on 4 vCPUs (AMD EPYC).", "Our DFT code, HSE06 single point with band energies (20 atoms, 64 k-points, bands at 1 k-point): 3.4 min on 16 vCPUs (AMD EPYC).", "Our DFT code, r²SCAN single point with band energies (20 atoms, 90 k-points, bands at 4 k-points): 16 s on 4 vCPUs (AMD EPYC).", "Our DFT code, r²SCAN DFPT Γ-point phonons, permittivity and Born charges with their ground state (20 atoms, 96 k-points, further k-points of its own for the field's response): 2.0 min on 16 vCPUs (AMD EPYC).", "pydefect, finite-size charge corrections, 19 runs: 2 to 4 s each on 4 vCPUs (AMD EPYC), summing to 50 s.", "Its runs, timed or not, include those on the perfect crystal, and the semilocal search for the defect's structures."]}}